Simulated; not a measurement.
{"formula": "Li3AlF6", "space_group": "Pna2_1", "property": "point defect", "of": {"defect": "Mg on Al's site"}, "method": {"name": "DD-RSH-CAM supercell at one k-point, with the atoms held where r²SCAN left them after a search in PBEsol, and corrected for its size", "program": "VASP 6.6.1, with our DFT code for the band gap and the permittivities, and pydefect 0.10.1 for the correction", "known_error": "Four deep acceptors' levels were 0.4 to 1.2 eV deeper than measured."}, "notes": ["Charges from +1 to −1 were calculated, in a supercell of 80 atoms whose images lie 9.5 Å apart. There, at one mean-value k-point, away from Γ, VASP relaxed nine defect structures with PBEsol, and then, with r²SCAN, the best at each charge that the defect held. A relaxation stops, often at its first step in the second functional, once it is predicted to gain under 4 meV more in the first or 8 meV in the second, and that gain is counted. One that runs out of steps may have up to 50 meV left. The size correction (after Kumagai and Oba) uses a static permittivity of 6.8 to 7.7 by axis.", "Only the nearest neighbours are listed, so longer bonds may be left out.", "In our tests on seven alkali halides, DD-RSH-CAM's gap was within 0.45 eV of the measured one in five, and 0.8 and 1.3 eV too wide in the two fluorides. So this gap may be too wide, and levels may lie nearer one edge or both than is given.", "The remaining notes are on the crystal's structure and ground state.", "The gap of a halide in r²SCAN is typically 25 to 35% too narrow, by our tests."], "caution": "Some of these results are doubtful; see the notes after them.", "values": {"host_band_gap_eV": 15.56, "stable_charges": [0, -1], "further_charges_may_be_stable": true, "transition_levels": [{"charges": "0/-1", "above_valence_band_eV": 4.87, "below_conduction_band_eV": 10.69}]}, "structure": {"cell": {"a": 9.433, "b": 8.188, "c": 4.853}, "sites": [["Li", "4a", 0.1041, 0.0474, 0], ["Li", "4a", 0.1253, 0.6452, 0.4892], ["Li", "4a", 0.1464, 0.4517, 0.994], ["Al", "4a", 0.1285, 0.2597, 0.496], ["F", "4a", 0.0127, 0.4101, 0.6645], ["F", "4a", 0.0241, 0.257, 0.1847], ["F", "4a", 0.0279, 0.0971, 0.6445], ["F", "4a", 0.2255, 0.4334, 0.356], ["F", "4a", 0.237, 0.2659, 0.8009], ["F", "4a", 0.2458, 0.1173, 0.3221]], "relaxed_in": "r²SCAN", "starting_structure": "a calculated one from the Materials Project"}, "ground_state": {"method": "r²SCAN", "program": "our DFT code", "energy_above_hull_meV_per_atom": 0, "magnetic_order": "none"}, "notes_on_the_results": {"notes": ["VASP then ran DD-RSH-CAM on three of the defect's structures and on the perfect cell, with the atoms held. Those are the states that were stable in r²SCAN or might become so, and the hybrid hasn't tested any other charge. The valence-band top is the perfect cell's highest level, moved by r²SCAN's step from its k-point to the true top, and the gap of 15.6 eV is DD-RSH-CAM's by our DFT code. DD-RSH-CAM's share of exact exchange falls from 100% at short range to 52% at long range, which is the inverse of the crystal's electronic permittivity, and is half way between at 0.3 Å.", "As the Fermi level rises through the gap, the defect's charge goes from 0 to −1. (0/−1) lies 4.87 eV above the valence-band top and 10.69 eV below the conduction-band bottom. No positive state was found to be stable in the gap (but no starting structure put a second hole into the first one's distortion).", "Counting from the valence-band top, the study from r²SCAN's energies, in HSE06's gap of 10.7 eV, has (0/−1) at 3.32 eV. That puts (0/−1) 7.38 eV below HSE06's conduction-band bottom. That study's energy at a charge of 0 isn't plain r²SCAN's, whose self-interaction tends to spread a carrier. The trapped hole's energy is taken from its orbital, as calculated in the same structure without that carrier.", "At a charge of −1, it has 6 F at 1.92 to 1.99 Å, where Al had 6 F at 1.79 to 1.84 Å. At a charge of 0, with one unpaired electron and 97% of the atoms' spin on one F, it has 6 F at 1.88 to 2.19 Å, where Al had 6 F at 1.79 to 1.84 Å.", "With self-interaction taken out, the study in r²SCAN traps a hole 3.32 eV from the valence-band top, at a charge of 0. Methods can differ by half an eV or more on such a carrier, even on one structure.", "Another form of this crystal is 2 meV per atom lower, so this one may be unstable to a distortion that this supercell can't hold."]}, "run_times": {"this_property": ["Our DFT code, r²SCAN DFPT permittivity and Born charges with their ground state (40 atoms, 45 k-points, further k-points of its own for the field's response): 13 s on 16 vCPUs (AMD EPYC).", "Our DFT code, RPA@r²SCAN dielectric matrix at one q-point with its ground state (40 atoms, 2 k-points, 1,564 empty bands, 150 eV screening cutoff): 82 s on 16 vCPUs (Intel Xeon).", "Our DFT code, DD-RSH-CAM single point (40 atoms, 16 k-points): 1.8 min on 16 vCPUs (AMD EPYC).", "Our DFT code, r²SCAN single point (40 atoms, 45 k-points): 24 s on 4 vCPUs (Intel Xeon).", "Our DFT code, HSE06 single point (40 atoms, 16 k-points): 1.8 min on 16 vCPUs (AMD EPYC).", "Our DFT code, r²SCAN single point with band energies (40 atoms, 54 k-points, bands at 4 k-points): 10 s on 16 vCPUs (AMD EPYC).", "Our DFT code, r²SCAN DFPT Γ-point phonons, permittivity and Born charges with their ground state (40 atoms, 45 k-points, further k-points of its own for the field's response): 2.6 min on 16 vCPUs (AMD EPYC).", "pydefect, finite-size charge corrections, 18 runs: 2 to 3 s each on 4 vCPUs, summing to 40 s.", "Its runs, timed or not, include those on the perfect crystal, and the semilocal search for the defect's structures."]}}